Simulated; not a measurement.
{"property": "migration barrier of a dopant or an impurity", "host": "GaP", "host_structure": "zinc-blende", "guest": "Br", "defect": "interstitial Br", "charge": 1, "unpaired_electrons": 0, "choice_of_charge": "A rough first look in r²SCAN tried the charges +1 and −1. This one was taken as the lowest of those over part of the gap. It needn't be the stable one at a given Fermi level.", "definition": "The highest point of the lowest path that was found on which the guest can travel without end in at least one direction, counted from the defect's lowest form (a form is a relaxed local minimum), at a fixed charge and spin. As for diffusion in equilibrium, the path needn't pass through that form, though a guest that starts there has to get out of it first. The guest may take a host atom's site while that atom stays beside it (within 3.3 Å for the lowest form, unless the path has a lower one, and about 4.7 Å on the way, or 0.3 Å more in the larger cell). It leaves out the energy to form the defect, and any trapping at others.", "method": "Plane-wave PAW DFT in our DFT code, on the host's r²SCAN lattice, with the supercell fixed and all atoms free. Forms were relaxed from many starts and joined by climbing-image elastic bands, in r²SCAN at 420 eV, in 64 sites with 2×2×2 k-points. The search then went on from its low forms and hops in 216 sites with one mean-value k-point. In all it took 55 relaxations and 33 bands in r²SCAN. r²SCAN's barrier is from single points on the deciding structures, at 520 eV with 2×2×2 k-points. HSE06's adds to each of those the change from r²SCAN to HSE06 in the 64-site cell, where both relaxed the forms and the bands. HSE06 had no search of its own. The barrier has no spin polarisation. Single points at 420 eV, with the searches' k-points, then tested the lowest form and the highest saddle against r²SCAN's triplet and, if that lay under 2.5 eV above, against a start with opposite spins. Warnings about magnetism can come from those. A charged cell has a uniform background, and no correction, which would nearly cancel in a barrier. There is no zero-point, thermal, spin–orbit or added dispersion term.", "known_errors": "Against measured barriers of interstitials, r²SCAN missed 13 in covalent semiconductors, mostly silicon, by 0.11 eV on average (at worst 0.75 too low); 5 of H, Li and He in TiO₂, SnO₂ and In₂O₃ by 0.42 eV on average (at worst 1.15 too low); and 10 loosely measured ones, most in nitrides, by 0.43 eV on average (at worst 1.15 too low). HSE06 did about as well. None was of a halogen or in HfO₂, ZrO₂ or Al₂O₃, and a measured barrier can include trapping or be along a harder direction. The search can miss a lower form or path. A second one, with other random starts and twice the effort, moved 3 of 97 barriers by over 0.1 eV. VASP, on the same structures, came within 0.02 eV of 18 r²SCAN barriers of closed-shell defects in hosts with a gap, on average, and 0.11 at worst.", "migration_barrier_eV": {"r2SCAN": 1.06, "HSE06": 1.09}, "r2SCAN_barrier_is_for_travel": "in all three dimensions", "directions": {"about": "These are r²SCAN's as relaxed, and those by extent count from form A. Directions and planes are in the conventional cell, and stand for their equivalents, which together may span more dimensions than one path does. All but the lowest had a lighter search, and so are upper bounds.", "r2SCAN_barriers_by_extent_of_travel_eV": {"in all three dimensions": 0.99}}, "path": {"about": "Structures and energies here are r²SCAN's as relaxed, before the final single points, and energies count from form A. A letter stands for all of a form's copies by symmetry, and a hop may be taken either way. Up to five of the lowest forms are listed, with those on the path. Other atoms than those named may lie well off their sites. A hop's end can differ from its form's energy, since with few k-points the copies do, and since nearly alike structures count as one form.", "forms": {"A": {"r2SCAN_energy_eV": 0.0, "is": "Br between the sites. Nearest to the guest are 1 P at 2.22 Å and 1 Ga at 2.38 Å."}}, "hops": [{"hop": 1, "between": ["A", "A"], "largest_moves": "P by 1.5 Å and Br by 1.3 Å", "r2SCAN_energies_along_it_eV": [-0.06, 0.07, 0.18, 0.99, 0.2, 0.07, -0.06], "is_the_highest": true}, {"hop": 2, "between": ["A", "A"], "largest_moves": "Ga by 1.4 Å and Br by 1.1 Å", "r2SCAN_energies_along_it_eV": [-0.06, 0.38, 0.82, 0.63, 0.23, 0.0]}, {"hop": 3, "between": ["A", "A"], "largest_moves": "Br by 1.5 Å", "r2SCAN_energies_along_it_eV": [-0.06, 0.01, 0.1, -0.02, -0.09]}], "a_sequence_of_hops_that_repeats": [1, 2, 3], "at_the_highest_saddle": "Nearest to the guest are 1 P at 2.18 Å and 2 Ga at 2.53 Å."}, "r2SCAN_as_relaxed_by_sites_in_the_supercell_eV": {"64": 1.1, "216": 0.99, "64, for the larger cell's form and saddle": 1.1}, "structures": {"about": "The cells are the host's r²SCAN ones. The atoms are those within 4.5 Å of the guest, in Å from it, as r²SCAN relaxed them. The saddle needn't lie beside the lowest form.", "space_group": "F-43m (216)", "conventional_cell_ang": [[5.451, 0.0, 0.0], [0.0, 5.451, 0.0], [0.0, 0.0, 5.451]], "supercell_ang": [[0.0, -16.353, 0.0], [-16.353, 0.0, 0.0], [0.0, 0.0, -16.353]], "lowest_form": ["Br 0.00 0.00 0.00", "P 1.55 -1.54 0.41", "Ga -0.89 0.90 -2.02", "P -1.97 1.97 -0.16", "Ga -0.34 -2.60 1.51", "Ga 2.60 0.34 1.51", "P -1.72 -1.00 2.63", "P 1.01 1.72 2.63", "Ga -3.12 0.40 1.26", "Ga -0.39 3.12 1.26", "P -1.86 -0.97 -2.94", "P 0.97 1.87 -2.94", "Ga 2.47 -2.47 -1.52", "Ga -0.36 0.37 4.01", "P -1.71 -3.70 -0.07", "P 3.70 1.71 -0.07", "Ga -3.10 -2.31 -1.41", "Ga 2.32 3.10 -1.42"], "highest_saddle": ["Br 0.00 0.00 0.00", "P 0.17 2.17 0.17", "Ga 1.89 -0.59 -1.58", "Ga -1.58 -0.59 1.89", "P 0.17 -1.69 -2.70", "P -2.70 -1.69 0.17", "P 2.99 -1.65 0.16", "P 0.16 -1.65 2.99", "Ga -1.21 -2.97 -1.21", "Ga -1.37 2.86 -1.37", "Ga 1.52 -2.95 1.52", "Ga 1.71 2.80 1.71", "P -2.54 1.19 -2.54", "P -2.58 1.23 2.89", "P 2.89 1.23 -2.58", "Ga -1.18 -0.17 -3.94", "Ga -3.94 -0.17 -1.18", "P 2.88 1.18 2.88", "P 0.16 -4.29 0.16"]}, "warnings_in_any_run_including_those_set_aside": {"cutoff_below_recommended": "The cutoff of 420 eV is below the recommended 500 eV.", "lost_moment": "An atom or the cell lost its initial magnetic moment.", "neb_end_point": "The last end point has a residual force of 0.0835 eV/Å, so the barrier from this end point is underestimated."}, "run_times": ["a first look at one charge, with several r²SCAN relaxations side by side, in our DFT code (65 atoms): 478 s on 16 vCPUs (AMD EPYC).", "a stretch of the search, which is many r²SCAN relaxations and elastic bands, in our DFT code, 3 runs (65 to 217 atoms): 402 to 6,313 s each on 16 vCPUs (AMD EPYC).", "r²SCAN single point, in our DFT code, 2 runs (65 atoms): 45 to 46 s each on 16 vCPUs (AMD EPYC).", "r²SCAN single point, at the higher cutoff and on the finer mesh, in our DFT code, 3 runs (217 atoms): 238 to 334 s each on 16 vCPUs (AMD EPYC).", "relaxations in r²SCAN and then in HSE06, in our DFT code (65 atoms): 174 s on 16 vCPUs (AMD EPYC).", "elastic bands in r²SCAN and then in HSE06, with their ends' relaxations, in our DFT code, 2 runs (65 atoms): 554 to 1,184 s each on 16 vCPUs (AMD EPYC).", "HSE06 single point, in our DFT code (65 atoms): 138 s on 16 vCPUs (AMD EPYC).", "r²SCAN single points that test a closed shell against spin-polarised states, in our DFT code (217 atoms): 828 s on 16 vCPUs (AMD EPYC).", "r²SCAN and HSE06 single points that test a closed shell against spin-polarised states, in our DFT code, 2 runs (65 atoms): 583 to 888 s each on 16 vCPUs (AMD EPYC)."]}